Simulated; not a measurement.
{"formula": "SrVTeO6", "space_group": "P-31c", "property": "a calculation that gave no result", "of": {"calculation": "magnetocrystalline anisotropy", "settings": {"functional": "r2SCAN", "self-consistent": false}}, "method": {"name": "magnetocrystalline anisotropy, for the crystal as relaxed in r²SCAN", "program": "dft"}, "notes": ["The remaining notes are on the crystal's structure and ground state.", "r²SCAN can choose the wrong magnetic order, or give one to a crystal that really has none."], "caution": "The crystal's structure or ground state is in some doubt; see the notes after the results.", "structure": {"cell": {"a": 5.165, "c": 10.699}, "sites": [["Sr", "2b", 0, 0, 0], ["V", "2c", "1/3", "2/3", 0.25], ["Te", "2d", "2/3", "1/3", 0.25], ["O", "12i", 0.0004, 0.3881, 0.6487]], "relaxed_in": "r²SCAN", "starting_structure": "a calculated one from the Alexandria database"}, "ground_state": {"method": "r²SCAN", "program": "dft", "energy_above_hull_meV_per_atom": 22, "magnetic_order": "antiferromagnetic"}, "notes_on_the_results": {"notes": ["The anisotropy is not settled, since second variation couldn't be solved, and self-consistent runs alone aren't made for an order of so low a symmetry. The finest k-mesh has 45 points, with a smearing of 0.05 eV.", "The remaining notes are on the crystal's structure and ground state.", "Without a U, the gap in r²SCAN of a compound with moments on an open d shell can be several times too narrow."]}, "run_times": {"this_calculation": ["r²SCAN single point with force-theorem magnetic anisotropy, stopped by an error (36 atoms, 45 k-points, spin-polarised): 1.7 min on 16 vCPUs (AMD EPYC).", "r²SCAN single point (36 atoms, 45 k-points, spin-polarised): 36 s on 16 vCPUs (AMD EPYC).", "pymatgen, Ewald sums of magnetic dipoles: 2 s on 4 vCPUs (AMD EPYC).", "Together these used 37 vCPU-minutes."]}}